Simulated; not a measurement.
{"formula": "KAg2NpBr8", "space_group": "P-1", "property": "electric field gradients and quadrupole couplings", "method": {"name": "r²SCAN+U (U = 1 eV on Np)", "program": "dft", "known_error": "In our tests on 74 crystals, none a known magnet or with a U, 83 quadrupole couplings lay typically 10% from the measured ones, but small ones can be far off, and in four salts with nearly degenerate d orbitals Fe's Mössbauer splittings were mostly 1.6 to 3 times too large."}, "notes": ["The gradients are for atoms at rest. Vzz is the tensor's principal value of largest size. A coupling is the size of eQVzz/h, for the isotope's tabulated quadrupole moment Q (Stone, IAEA, INDC(NDS)-0833, 2021). A site's number counts its element's sites in the structure's order.", "Spin–orbit coupling is left out, which can move the gradients at and beside Np. In our tests it moved some heavy elements' by next to nothing, and Bi's in Bi₂Se₃ by over half.", "The gradients are those of the magnetic state, whose order, uneven filling of the orbitals or slight distortion can give a site a gradient or an asymmetry that the structure's symmetry forbids. Where it makes a site's atoms differ, the largest is given. An NQR line leaves out the hyperfine field of that order, which would split it.", "The remaining notes are on the crystal's structure and ground state.", "The ground state's moments on neptunium are the spins alone, without the orbital moments that spin–orbit coupling brings. The real moments on neptunium, and their order, may be quite different, or they may vanish.", "r²SCAN+U can choose the wrong magnetic order, or give one to a crystal that really has none."], "caution": "Some of these results are doubtful; see the notes after them.", "structure": {"cell": {"a": 6.8, "b": 7.057, "c": 11.125, "alpha": 127.25, "beta": 86.18, "gamma": 103.42}, "sites": [["K", "1a", 0, 0, 0], ["Ag", "2i", 0.4403, 0.29, 0.7995], ["Np", "1b", 0, 0, 0.5], ["Br", "2i", 0.1066, 0.6191, 0.2268], ["Br", "2i", 0.1272, 0.8481, 0.6548], ["Br", "2i", 0.3866, 0.294, 0.562], ["Br", "2i", 0.5091, 0.2217, -0.0022]], "relaxed_in": "r²SCAN+U (U = 1 eV on Np)", "starting_structure": "a calculated one from the Alexandria database"}, "values": {"sites": {"K": {"Vzz_1e21_V_per_m2": 1.12, "asymmetry": 0.08, "isotope": "39K", "quadrupole_coupling_size_MHz": 1.64, "highest_NQR_line_MHz": 0.821}, "Ag": {"Vzz_1e21_V_per_m2": 2.7, "asymmetry": 0.49}, "Np": {"Vzz_1e21_V_per_m2": null}, "Br1": {"Vzz_1e21_V_per_m2": 11.3, "asymmetry": 0.79, "Vzz_axis": "towards a neighbouring Np", "isotope": "79Br", "quadrupole_coupling_size_MHz": 84.1, "highest_NQR_line_MHz": 46.2}, "Br2": {"Vzz_1e21_V_per_m2": -12.1, "asymmetry": 0.35, "Vzz_axis": "at 86° to its shortest bond (to Np)", "isotope": "79Br", "quadrupole_coupling_size_MHz": 90.0, "highest_NQR_line_MHz": 45.9}, "Br3": {"Vzz_1e21_V_per_m2": -15.5, "asymmetry": 0.51, "Vzz_axis": "at 90° to its shortest bond (to Ag)", "isotope": "79Br", "quadrupole_coupling_size_MHz": 116, "highest_NQR_line_MHz": 60.2}, "Br4": {"Vzz_1e21_V_per_m2": 39.2, "asymmetry": 0.37, "Vzz_axis": "along b", "isotope": "79Br", "quadrupole_coupling_size_MHz": 293, "highest_NQR_line_MHz": 150}}}, "ground_state": {"method": "r²SCAN+U", "program": "dft", "energy_above_hull_meV_per_atom": 33, "magnetic_order": "antiferromagnetic", "kind_of_order_is_decided_in_this_method": false}, "notes_on_the_results": {"notes": ["In 10²¹ V/m², Vzz comes out as +3.62 (asymmetry 0.22) at Np. That isn't given as a value, since the f shell may be partly filled, and this calculation can't be relied on for which of its orbitals are filled.", "By Löwdin's projections, Br2's p orbital along the axis of Vzz holds 1.87 electrons, and the two across it 1.75 each on average; Br3's p orbital along the axis of Vzz holds 1.87 electrons, and the two across it 1.73 each on average; Br4's p orbital along the axis of Vzz holds 1.60 electrons, and the two across it 1.92 each on average. These counts move charge from anions to cations, so they compare only between sites with like neighbours, and to about 0.03 electron. In our tests such counts followed large changes of a gradient, but not always those of about 10%.", "At K and Ag, a coarser mesh of k-points may change the gradient by up to a quarter, or by 0.04 × 10²¹ V/m² where it is small.", "The remaining notes are on the crystal's structure and ground state.", "The crystal's relaxation moved far from the starting structure.", "The magnetic order is undecided, since the lowest states are too close to rank with confidence.", "The electrons with a U may settle in several states, and this is the lowest that a search found in this cell.", "The crystal comes out as a metal with its U, which suits insulators: a U favours moments, and an order of charges or orbitals that would open a gap can be missed."]}, "run_times": {"this_property": ["r²SCAN+U single point with electric field gradients (24 atoms, 252 k-points, spin-polarised): 75 s on 32 vCPUs (AMD EPYC).", "r²SCAN+U single point with electric field gradients (24 atoms, 120 k-points, spin-polarised): 2.3 min on 16 vCPUs (Intel Xeon).", "r²SCAN+U single point (24 atoms, 128 k-points, spin-polarised): 6.1 min on 16 vCPUs (Intel Xeon).", "Together these used 2.9 vCPU-hours."]}}